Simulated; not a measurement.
{"formula": "Ca4CuIn", "space_group": "C2/c", "property": "optical response and colour of a metal", "method": {"name": "r²SCAN", "program": "dft", "known_error": "In our tests on 21 metals, its reflectance near 633 nm missed the measured one by 4 percentage points in the median, but by 19 to 28 in copper, TiN and AuAl₂, and in an earlier test by 38 in VN."}, "notes": ["The spectrum is that of independent particles, without local fields or spin–orbit coupling. The free electrons' damping isn't calculated, but taken as 0.1 eV. The transitions between bands are smeared by 0.1 eV, and their lifetimes, which would smooth peaks and dips, are left out.", "A reflectance is a flat surface's at normal incidence, and the colour is that of its mirror reflection in daylight. They and ε are means over polarisations. The film is free-standing and has that mean ε, and the sunlight is AM1.5G. The sphere is far smaller than the wavelength, and a value for a range is a mean over photon energy.", "The lowest plasmon is taken as the first energy at which ε₁ rises through zero with an ε₂ under 2, or under 5 if that zero is sharp. The strongest peak of energy loss can lie far higher. Over 8 eV ε₁ often grazes zero, so the plasmon can be many eV wide, and another zero could have counted. Its energy hasn't been tested against measurement."], "values": {"unscreened_plasma_energy_of_free_electrons_eV": 2.45, "least_unscreened_plasma_energy_over_polarisations_eV": 2.35, "polarisation_of_plasmon_and_onset": "none, as they are those of the mean ε", "lowest_plasmon_eV": 10.13, "interband_onset_eV": null, "reflectance_percent": {"450 nm": 58, "550 nm": 67, "633 nm": 68, "650 nm": 68}, "permittivity_at_633_nm": {"ε1": -11, "ε2": 11}, "interband_ε2": {"0.5 eV": 66, "0.75 eV": 58, "1 eV": 35, "1.25 eV": 23, "1.5 eV": 20, "2 eV": 10, "3 eV": 3.2, "5 eV": 3.4}, "plasmonic_quality_−ε1/ε2_at_633_nm": 0.96, "colour_CIELAB": {"L*": 85, "a*": -2, "b*": 8, "C*": 8}, "sunlight_absorbed_by_an_opaque_piece_percent": 35, "daylight_through_a_10_nm_film_percent": 44, "width_of_hyperbolic_range_eV": 0.0, "absorption_of_a_small_sphere_in_water_um2_per_um3": {"400 to 700 nm": 44, "700 to 1350 nm": 5.8}, "mean_interband_ε2_from_800_to_2500_nm": 39}, "structure": {"cell": {"a": 9.328, "b": 13.983, "c": 5.965, "beta": 108.77}, "sites": [["Ca", "8f", 0.1167, 0.17, 0.0586], ["Ca", "8f", 0.1989, 0.4255, 0.3545], ["Cu", "4e", 0, 0.0012, 0.25], ["In", "4e", 0, 0.6331, 0.25]], "relaxed_in": "r²SCAN", "starting_structure": "a calculated one from the Alexandria database"}, "ground_state": {"method": "r²SCAN", "program": "dft", "energy_above_hull_meV_per_atom": 82, "magnetic_order": "none"}, "notes_on_the_results": {"notes": ["The free electrons' plasma energy is 2.45 eV (2.6 at 23° from c, 2.4 at 41° from a and 2.3 along b). With the transitions between bands, the lowest plasmon lies at 10.13 eV, where the mean ε₁ rises through zero and ε₂, with the free electrons' part, is 0.40.", "Up to 8 eV, the mean ε₂ of the transitions between bands has a local peak of 4.5 at 3.6 eV. It is already over 1 at 0.3 eV, the lowest energy that is looked at, so no onset is given. A clear window, in which it stays under 1 just above the plasmon, is looked for only where the plasmon lies under 5 eV.", "At 633 nm, depending on the polarisation, the reflectance runs from 66 to 72%, a contrast of 5 points by the unrounded values.", "Between 0.5 and 5 eV, a small sphere of it in water absorbs with its most prominent peak at 2.92 eV, where its cross-section for each volume is 82 μm² per μm³ and ε is −2.6 + 2.9i for the polarisation that absorbs most. By 5 eV that cross-section has risen further, to 101. The sphere's plasmon needs ε₁ near −3.5 and a small ε₂.", "From 3.13 eV to 3.74 eV, ε₁ is negative for one polarisation and positive for another, and that is the widest of several such stretches. But to count as hyperbolic it has to be larger in size than ε₂ in both, and no such range is 0.05 eV wide. Within that stretch it comes nearest at 3.36 eV, where ε is −2.6 + 3.1i along c and 1.2 + 4.8i perpendicular to the bc plane."]}, "run_times": {"this_property": ["r²SCAN single point with independent-particle optics (12 atoms, 200 k-points, 213 bands, k·p interpolation between the k-points): 64 s on 16 vCPUs (AMD EPYC)."]}}